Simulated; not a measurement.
{"material": "amorphous SiO₂/largely crystalline HfO₂ with an oxide layer of 75% Lu and 25% W", "family": "dipole layers between amorphous silica and largely crystalline hafnia", "design": {"dopant": "W", "codopant": "Lu", "share": 75}, "added_cations_1e14_per_cm2": {"Lu": 5.44, "W": 1.81}, "method": "Learned potentials made this structure. NEP89 quenched the two films, and PET-MAD relaxed them, and then, with every mass set to 25 u, melted the middle of the stack at 5000 K, held it at 3200 K for 4.5 ps, cooled it to 1400 K in 9 ps and then to 100 K, and relaxed it. r²SCAN at 500 eV (PAW, Γ point, dipole correction) then relaxed it for up to 12 steps, towards 0.12 eV/Å. Atoms tagged 0 stayed where the potentials put them, and those tagged 2 moved as one body. The undoped stacks' and crystalline oxides' values were calculated beforehand in the DFT code, with the same PAW files. A threshold shift is the vacuum step of a blank, which is the same stack with a layer of HfO₂, less this stack's.", "check_against_measurements": "This method missed its check: for six elements, differences between mean shifts were 0.32 V off, where 0.25 was allowed and predicting no change gives 0.44. That supports a large change's direction, and not its size. The other quantities are unchecked. No measured shift was compared for Lu. No measured shift was compared for W.", "limits": "There is no silicon channel, gate metal or fixed charge, and the layer was put at the interface by hand. The potentials have no explicit long-range electrostatics. PET-MAD's energies favour large dipoles more than r²SCAN's do, so it probably exaggerates differences between layers. The slab's free faces can set its gap. The melt's height is fixed by an assumed volume for each oxide, which the added thickness mostly repeats.", "note": "This is one small glass. Its step scatters from glass to glass by 0.6 to 1.2 V, depending on the layer, so only the mean of many is a prediction. A state's shares are as the DFT code divides it among the atoms, and another division would give other shares.", "zero_of_the_shifts": "The blank only adds HfO₂ to HfO₂, which should shift nothing, yet its vacuum step lies 0.26 ± 0.05 V from that of the stack with no layer, for an unknown cause. So the zero of these shifts is unsure by about that much, and those from the blank were mostly more negative than the measured ones. This layer's mean shift is negative from the blank and positive from the stack with no layer, so the calculation doesn't show which way it moves a threshold.", "threshold_shift_of_all_cells_V": {"mean": -0.104, "standard_error": 0.07, "cells": 127, "mean_from_the_stack_with_no_layer": 0.164}, "r2SCAN": {"vacuum_step_hafnia_less_silica_eV": -1.32, "slab_gap_eV": 2.561, "highest_filled_state_shares": {"O": 0.94, "Si": 0.0, "Hf": 0.06, "W": 0.0, "Lu": 0.0}, "lowest_empty_state_shares": {"O": 0.42, "Si": 0.01, "Hf": 0.0, "W": 0.55, "Lu": 0.01}, "threshold_shift_V": -0.239, "largest_force_left_eV_per_angstrom": 0.935, "dopants": {"Lu": {"effective_coordination_number": 5.34, "oxygen_bond_angstrom": 2.216, "share_of_its_oxygens_on_Si": 0.4, "share_of_its_oxygens_on_Hf": 0.56}, "W": {"effective_coordination_number": 4.32, "oxygen_bond_angstrom": 1.8, "share_of_its_oxygens_on_Si": 0.25, "share_of_its_oxygens_on_Hf": 0.25}}, "Si_O_Si_bridges": 42, "oxygens_on_one_Si": 12, "O_O_bonds": 0}, "structure_from_the_learned_potentials": {"cell_angstrom": [10.5, 10.5, 30.0], "elements": "O O Si O O O O Si Si O O Si O O O Si O O Si Si Si O O Si O O O Si O O Si Si O O O O O Si Si O O O Si Si O O Si O O Si O O O O O O O O O Si O Si Si O O O O Si Si O O Si O Hf O Hf O Hf Hf O O Hf Hf O O O O Hf O O O O O O O Hf O Hf O Hf O Hf O O Hf O O Hf O O O Hf O Hf O O O O O Hf O O O Hf O O O O Hf Hf O Hf Hf Hf O O O Hf O O O O O Hf W O O Lu O O O Lu O Lu O W O O O O O O O Lu Lu Lu O", "tags": "01110100010100111001001000001100110001001010111011101010000110101111011111221112112122221122211211111212211122222222111112111212122112122221122211111111111111111111111", "positions_angstrom": [[2.293, 9.936, 7.453], [7.668, 1.167, 10.472], [5.486, 6.836, 16.055], [2.647, 5.609, 11.007], [10.026, 10.475, 7.658], [8.231, 6.448, 10.024], [7.614, 9.796, 6.349], [3.198, 8.731, 6.859], [0.568, 2.601, 8.926], [0.329, 9.989, 12.269], [9.346, 1.275, 5.561], [4.108, 0.108, 12.059], [1.461, 1.271, 8.934], [9.196, 4.045, 5.693], [5.514, 2.955, 13.19], [6.852, 5.608, 9.937], [3.879, 7.046, 12.888], [6.15, 9.936, 8.505], [1.002, 10.329, 8.352], [9.336, 4.064, 13.109], [3.392, 6.002, 7.735], [3.493, 7.612, 8.011], [9.227, 5.946, 15.632], [0.441, 7.893, 6.058], [5.853, 1.203, 6.543], [0.282, 7.858, 7.7], [1.754, 5.787, 7.801], [6.083, 5.442, 7.0], [9.358, 5.502, 12.305], [5.298, 0.221, 10.927], [0.398, 6.431, 8.51], [9.341, 2.633, 6.482], [7.396, 4.003, 9.982], [4.05, 3.47, 10.908], [2.081, 8.043, 5.786], [0.166, 2.857, 7.384], [4.703, 9.292, 6.377], [3.004, 4.362, 10.053], [6.062, 10.117, 6.888], [10.09, 9.16, 5.477], [3.181, 3.879, 13.434], [6.029, 2.026, 9.004], [1.73, 4.345, 14.069], [9.2, 10.286, 6.253], [0.923, 9.412, 9.724], [1.6, 3.667, 9.612], [1.412, 9.277, 11.266], [9.614, 5.577, 7.915], [6.492, 0.961, 15.46], [4.093, 2.966, 12.434], [9.733, 2.637, 9.819], [6.267, 6.156, 8.443], [4.753, 10.121, 13.44], [4.55, 5.86, 6.534], [2.938, 9.774, 11.36], [10.116, 6.56, 5.546], [7.469, 5.895, 6.227], [5.995, 3.833, 7.004], [8.076, 2.392, 7.462], [6.279, 0.604, 9.718], [6.169, 5.704, 15.021], [9.087, 5.544, 6.338], [8.274, 2.716, 10.48], [3.85, 4.76, 8.704], [1.504, 7.773, 11.847], [1.598, 5.861, 13.507], [6.048, 5.969, 11.272], [2.492, 6.585, 12.303], [6.465, 2.39, 7.486], [8.592, 2.972, 12.103], [0.261, 6.366, 10.096], [9.443, 6.552, 11.033], [3.81, 1.68, 15.882], [6.572, 8.71, 18.553], [4.691, 0.527, 22.513], [8.183, 1.789, 24.092], [5.716, 1.846, 19.23], [8.28, 5.787, 20.362], [7.904, 4.457, 16.504], [6.429, 2.94, 24.521], [2.944, 9.436, 16.322], [4.587, 10.263, 15.503], [9.929, 4.374, 22.99], [5.401, 10.085, 17.439], [4.69, 5.777, 22.508], [9.936, 0.498, 24.466], [1.179, 0.532, 22.509], [4.685, 7.036, 24.09], [6.701, 7.132, 20.021], [4.182, 6.022, 16.593], [9.938, 8.19, 24.519], [8.186, 8.505, 22.706], [4.688, 8.504, 22.701], [6.352, 9.97, 20.761], [8.461, 8.713, 19.376], [4.684, 1.789, 24.092], [6.19, 3.519, 16.749], [9.774, 3.37, 18.97], [4.57, 8.333, 19.292], [4.556, 0.547, 20.338], [3.617, 3.67, 17.853], [1.18, 1.789, 24.091], [0.882, 2.091, 19.128], [1.18, 3.256, 22.7], [1.182, 7.04, 24.086], [10.168, 9.919, 20.86], [1.413, 6.749, 16.107], [8.291, 0.125, 20.295], [6.439, 0.498, 24.464], [4.683, 3.251, 22.698], [2.932, 5.747, 24.452], [9.936, 9.626, 22.993], [8.178, 5.782, 22.509], [2.931, 4.37, 22.987], [8.18, 3.255, 22.702], [1.174, 5.78, 22.506], [2.968, 9.798, 20.91], [0.78, 4.237, 17.912], [1.082, 9.927, 18.802], [10.432, 8.314, 19.388], [8.819, 1.897, 19.938], [2.933, 8.187, 24.518], [3.329, 2.128, 20.756], [2.919, 9.155, 18.234], [9.628, 4.295, 20.767], [6.434, 5.747, 24.465], [6.235, 4.751, 20.82], [6.433, 8.188, 24.523], [4.906, 6.74, 20.637], [6.438, 9.622, 22.995], [8.191, 0.531, 22.511], [1.508, 0.706, 20.338], [6.659, 1.49, 17.403], [6.432, 4.374, 22.992], [7.686, 0.098, 18.305], [9.93, 2.941, 24.519], [2.933, 0.498, 24.46], [8.184, 7.037, 24.094], [2.932, 2.938, 24.517], [8.405, 5.026, 18.424], [9.9, 6.864, 20.544], [1.185, 8.506, 22.696], [9.929, 5.748, 24.462], [2.936, 9.622, 22.992], [10.314, 7.324, 15.836], [8.562, 2.707, 17.213], [3.189, 0.642, 18.756], [2.162, 2.335, 17.344], [1.776, 7.499, 18.709], [7.744, 8.19, 13.374], [5.266, 8.163, 15.163], [7.226, 1.944, 13.765], [0.349, 3.637, 13.533], [4.366, 3.854, 15.67], [10.175, 8.643, 14.529], [9.199, 9.182, 13.012], [6.572, 7.211, 17.227], [3.399, 1.526, 12.374], [2.07, 4.024, 15.612], [9.86, 8.076, 17.342], [3.66, 5.543, 19.801], [9.394, 8.111, 11.484], [8.424, 0.256, 13.143], [5.88, 6.952, 13.166], [2.397, 5.591, 17.85], [4.611, 3.593, 19.752], [8.367, 3.767, 14.418]]}, "structure_after_r2SCAN": {"cell_angstrom": [10.5, 10.5, 30.0], "elements": "O O Si O O O O Si Si O O Si O O O Si O O Si Si Si O O Si O O O Si O O Si Si O O O O O Si Si O O O Si Si O O Si O O Si O O O O O O O O O Si O Si Si O O O O Si Si O O Si O Hf O Hf O Hf Hf O O Hf Hf O O O O Hf O O O O O O O Hf O Hf O Hf O Hf O O Hf O O Hf O O O Hf O Hf O O O O O Hf O O O Hf O O O O Hf Hf O Hf Hf Hf O O O Hf O O O O O Hf W O O Lu O O O Lu O Lu O W O O O O O O O Lu Lu Lu O", "tags": "01110100010100111001001000001100110001001010111011101010000110101111011111221112112122221122211211111212211122222222111112111212122112122221122211111111111111111111111", "positions_angstrom": [[2.293, 9.936, 7.453], [7.738, 1.174, 10.379], [5.503, 6.778, 15.889], [2.693, 5.609, 10.961], [10.026, 10.475, 7.658], [8.208, 6.566, 9.997], [7.614, 9.796, 6.349], [3.198, 8.731, 6.859], [0.568, 2.601, 8.926], [0.463, 10.092, 12.181], [9.346, 1.275, 5.561], [4.201, -0.033, 11.985], [1.461, 1.271, 8.934], [9.196, 4.045, 5.693], [5.383, 2.981, 13.228], [6.865, 5.667, 9.93], [3.861, 6.884, 12.964], [6.15, 9.936, 8.505], [1.002, 10.329, 8.352], [9.231, 4.131, 13.002], [3.392, 6.002, 7.735], [3.493, 7.612, 8.011], [9.379, 5.92, 15.278], [0.441, 7.893, 6.058], [5.853, 1.203, 6.543], [0.282, 7.858, 7.7], [1.754, 5.787, 7.801], [6.083, 5.442, 7.0], [9.304, 5.572, 12.238], [5.427, 0.182, 10.927], [0.398, 6.431, 8.51], [9.341, 2.633, 6.482], [7.408, 4.061, 9.9], [4.025, 3.362, 10.845], [2.081, 8.043, 5.786], [0.166, 2.857, 7.384], [4.703, 9.292, 6.377], [3.009, 4.334, 10.037], [6.062, 10.117, 6.888], [10.09, 9.16, 5.477], [2.973, 3.72, 13.239], [6.029, 2.026, 9.004], [1.607, 4.28, 13.931], [9.2, 10.286, 6.253], [0.954, 9.381, 9.686], [1.597, 3.67, 9.601], [1.492, 9.264, 11.205], [9.614, 5.577, 7.915], [6.444, 1.046, 15.46], [4.02, 2.859, 12.37], [9.74, 2.687, 9.808], [6.267, 6.156, 8.443], [4.871, 9.861, 13.306], [4.55, 5.86, 6.534], [3.051, 9.686, 11.199], [10.116, 6.56, 5.546], [7.469, 5.895, 6.227], [5.995, 3.833, 7.004], [8.076, 2.392, 7.462], [6.338, 0.602, 9.687], [6.373, 5.878, 14.803], [9.087, 5.544, 6.338], [8.261, 2.757, 10.403], [3.85, 4.76, 8.704], [1.566, 7.788, 11.844], [1.486, 5.795, 13.368], [6.043, 6.032, 11.251], [2.49, 6.542, 12.277], [6.465, 2.39, 7.486], [8.496, 3.028, 12.016], [0.254, 6.37, 10.092], [9.429, 6.648, 10.997], [3.653, 1.593, 15.623], [6.533, 8.638, 18.333], [4.691, 0.504, 22.145], [8.183, 1.765, 23.724], [5.665, 1.836, 18.906], [8.321, 5.871, 20.031], [7.795, 4.742, 16.204], [6.429, 2.916, 24.153], [2.864, 9.388, 16.037], [4.576, 10.245, 15.426], [9.929, 4.351, 22.622], [5.139, 9.906, 17.385], [4.69, 5.753, 22.14], [9.936, 0.475, 24.098], [1.18, 0.509, 22.141], [4.685, 7.013, 23.722], [6.744, 7.194, 19.9], [4.218, 5.884, 16.267], [9.939, 8.166, 24.151], [8.186, 8.481, 22.338], [4.688, 8.48, 22.333], [6.373, 9.96, 20.362], [8.489, 8.675, 19.07], [4.684, 1.766, 23.724], [6.172, 3.654, 16.549], [9.704, 3.416, 18.614], [4.532, 8.163, 19.04], [4.541, 0.503, 19.947], [3.561, 3.564, 17.573], [1.181, 1.766, 23.723], [0.584, 1.925, 18.808], [1.18, 3.233, 22.332], [1.182, 7.016, 23.718], [10.133, 9.984, 20.499], [1.542, 6.761, 15.861], [8.271, 0.137, 19.862], [6.44, 0.475, 24.096], [4.683, 3.227, 22.33], [2.932, 5.724, 24.084], [9.936, 9.603, 22.625], [8.179, 5.759, 22.141], [2.932, 4.346, 22.619], [8.18, 3.232, 22.334], [1.175, 5.756, 22.138], [2.964, 9.759, 20.545], [0.823, 4.183, 17.759], [1.099, 9.866, 18.489], [10.47, 8.291, 19.08], [8.317, 1.955, 19.203], [2.933, 8.163, 24.15], [3.262, 2.078, 20.428], [2.945, 9.105, 17.95], [9.566, 4.239, 20.436], [6.434, 5.724, 24.097], [6.208, 4.75, 20.422], [6.433, 8.165, 24.155], [4.918, 6.613, 20.295], [6.439, 9.599, 22.627], [8.191, 0.508, 22.143], [1.505, 0.699, 20.0], [6.956, 1.728, 17.308], [6.432, 4.35, 22.624], [7.601, -0.077, 17.877], [9.931, 2.917, 24.151], [2.933, 0.474, 24.092], [8.185, 7.013, 23.726], [2.932, 2.915, 24.149], [8.471, 5.142, 18.109], [9.964, 6.857, 20.277], [1.185, 8.483, 22.328], [9.93, 5.725, 24.094], [2.936, 9.599, 22.624], [10.443, 7.306, 15.56], [8.61, 2.892, 16.782], [3.087, 0.664, 18.44], [2.038, 2.263, 17.091], [1.796, 7.448, 18.413], [7.853, 8.373, 13.312], [5.313, 8.19, 15.15], [7.175, 1.986, 13.725], [0.205, 3.6, 13.437], [4.31, 3.665, 15.445], [10.308, 8.764, 14.401], [9.314, 9.34, 12.926], [6.551, 6.982, 17.137], [3.494, 1.358, 12.366], [2.005, 4.01, 15.461], [9.884, 7.93, 17.08], [3.576, 5.437, 19.517], [9.479, 8.21, 11.424], [8.552, 0.423, 13.116], [5.881, 7.275, 13.046], [2.429, 5.532, 17.558], [4.546, 3.537, 19.447], [8.212, 3.864, 14.257]]}, "run_times": ["melt and quench of 2 cells with the learned potential PET-MAD, 64 runs (167 atoms): 3,317 to 6,830 s each on 4 vCPUs (AMD EPYC).", "r²SCAN relaxation, 128 runs (167 atoms): 148 to 882 s each on 16 vCPUs (AMD EPYC, Intel Xeon).", "HSE06 single point, 4 runs (167 atoms): 535 to 853 s each on 16 vCPUs (AMD EPYC, Intel Xeon)."]}